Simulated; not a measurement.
{"formula": "TiBi2", "space_group": "Fddd", "property": "vacancy", "of": {"defect": "Bi vacancy", "site": ["Bi", "16f", 0.125, 0.292, 0.125], "charge": 0}, "method": {"name": "r²SCAN supercell, relaxed in a fixed cell", "program": "dft", "known_error": "In 25 pure metals the vacancy's energy was 0.3 eV from the measured one on average and up to 1.1 eV off; no alloy or metallic compound was checked, and of magnetic compounds only two oxides, whose O vacancies were 0.3 and 0.9 eV too high."}, "notes": ["It is in a supercell of 48 atoms that repeats every 10.2 Å.", "An element's sites are numbered in the order in which the structure lists them.", "The values leave out spin–orbit coupling."], "caution": "Some of these results are doubtful; see the notes after them.", "structure": {"origin_choice": 2, "cell": {"a": 5.798, "b": 10.241, "c": 19.64}, "sites": [["Ti", "16g", 0.125, 0.125, 0.2513], ["Bi", "16f", 0.125, 0.292, 0.125], ["Bi", "16g", 0.125, 0.125, 0.5467]], "relaxed_in": "r²SCAN", "starting_structure": "a calculated one from the Open Quantum Materials Database"}, "values": {"formation_energy_with_its_atom_put_in_its_element_eV": 1.48, "the_same_with_no_atom_moved_eV": 1.86, "element_as": "rhombohedral Bi (space group R-3m)", "change_of_net_moment_muB": 0.0}, "ground_state": {"method": "r²SCAN", "program": "dft", "energy_above_hull_meV_per_atom": 2, "magnetic_order": "none"}, "notes_on_the_results": {"notes": ["Of the sites that DFT relaxed, the cheapest is Bi1.", "Relaxing moves the nearest atoms: 4 Ti by 0.10 Å outwards; 3 Bi by 0.21 Å inwards on average.", "A learned potential (PET-OMat) gave DFT its first guesses, and found no other low minimum by pushing the atoms around this vacancy. Also relaxed: Bi2, 0.14 eV higher (its largest move is Bi's 0.22 Å).", "The crystal lies above a mixture that has elemental Bi, so Bi's chemical potential in it may be above the element's, which would raise the energy by as much."]}, "run_times": {"this_property": ["The learned potential PET-OMat, relaxations of a supercell with a vacancy (47 atoms, 2 defect positions): 24 s on 16 vCPUs (AMD EPYC).", "r²SCAN relaxation in a fixed cell, 4 runs (3×3×3 k-mesh): from 57 s (48 atoms, 4 steps) to 3.3 min (47 atoms, spin-polarised, 4 steps) on 16 vCPUs (AMD EPYC), summing to 6.4 min.", "r²SCAN single point, 11 runs: from 38 s (47 atoms, 3×3×3 k-mesh) to 6.2 min (47 atoms, 3×3×3 k-mesh, spin-polarised) on 16 vCPUs (AMD EPYC), summing to 35 min.", "r²SCAN single point (12 atoms, 108 k-points): 18 s on 4 vCPUs (AMD EPYC).", "Together these used 11 vCPU-hours.", "Its runs, timed or not, include those on the perfect crystal, but not any shared ones behind its element's energy."]}}